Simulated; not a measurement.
{"formula": "Pr2CuO4", "space_group": "Cmce", "property": "infrared spectrum", "method": {"name": "r²SCAN, from the harmonic vibrations at Γ and the Born charges, with those charges from Berry phases, and with the electronic permittivity in HSE06", "program": "our DFT code", "known_error": "In our tests of r²SCAN on 200 measured infrared and Raman lines of 41 crystals, half of the frequencies were within 1.6% and nine in ten within 7%, soft ones worst, but no intensity was compared with a measurement; none of those tests used our PAW files with 4f in the core or was on a magnet."}, "notes": ["In our tests HSE06's electronic permittivity was 5% below the measured one in MnO, and 7 to 25% below PBEsol+U's in four oxides.", "By symmetry, the optical modes are 5Ag + 4B1g + 3B2g + 6B3g, seen in Raman spectra alone; 7B1u + 6B2u + 4B3u, seen in infrared spectra alone; and 4Au, seen in neither.", "Only a few kinds of bond are examined in naming a mode's motion, so it may also stretch others.", "The lines are at their harmonic, transverse frequencies. Stability away from Γ wasn't calculated. Intensities are areas, averaged over directions and for a mole of the formula as it's written. A relative one has the largest as 100, and is null where symmetry forbids the line. Brackets give the direction of the field that is absorbed. Only the main shares of the kinetic energy are given.", "The remaining notes are on the crystal's structure and ground state.", "A real form can lie above another if it is made at high pressure or temperature. DFT can also misrank two forms, as r²SCAN puts rutile above anatase, and hcp Co above bcc.", "Pr is calculated as trivalent, with its 4f electrons held in the core, so their moment and levels are left out. Its PAW file is pslibrary's, regenerated with an added f projector that was set by agreement with VASP.", "Pr's filled 4f level can really lie above the anions' bands, and narrow the gap greatly.", "r²SCAN can choose the wrong magnetic order, or give one to a crystal that really has none."], "caution": "The crystal's structure or ground state is in some doubt; see the notes after the results.", "structure": {"cell": {"a": 5.263, "b": 13.001, "c": 5.446}, "sites": [["Pr", "8f", 0, 0.1382, 0.4875], ["Cu", "4a", 0, 0, 0], ["O", "8e", 0.25, 0.4884, 0.25], ["O", "8f", 0, 0.1843, 0.0537]], "relaxed_in": "r²SCAN", "starting_structure": "a calculated one from the Materials Project"}, "values": {"infrared_active_lines": 17, "strongest_line_cm-1": 247, "its_intensity_km_per_mol": 1728, "total_intensity_km_per_mol": 5467, "highest_polar_longitudinal_frequency_cm-1": 731, "lines": [{"frequency_cm-1": 70, "symmetry": "B3u (∥ a)", "relative_intensity": 45, "raman_active": false, "kinetic_energy": "O 91%"}, {"frequency_cm-1": 71, "symmetry": "B1g", "relative_intensity": null, "raman_active": true, "kinetic_energy": "Pr 83%, O 17%"}, {"frequency_cm-1": 88, "symmetry": "Au", "relative_intensity": null, "raman_active": false, "kinetic_energy": "Pr 62%, O 38%"}, {"frequency_cm-1": 103, "symmetry": "B2g", "relative_intensity": null, "raman_active": true, "kinetic_energy": "Pr 85%, O 15%"}, {"frequency_cm-1": 111, "symmetry": "B3g", "relative_intensity": null, "raman_active": true, "kinetic_energy": "Pr 100%"}, {"frequency_cm-1": 115, "symmetry": "B1u (∥ c)", "relative_intensity": 0, "raman_active": false, "kinetic_energy": "Pr 91%"}, {"frequency_cm-1": 140, "symmetry": "Ag", "relative_intensity": null, "raman_active": true, "kinetic_energy": "Pr 99%"}, {"frequency_cm-1": 144, "symmetry": "B2u (∥ b)", "relative_intensity": 0, "raman_active": false, "kinetic_energy": "Cu 64%, Pr 35%"}, {"frequency_cm-1": 151, "symmetry": "B3g", "relative_intensity": null, "raman_active": true, "kinetic_energy": "Pr 96%"}, {"frequency_cm-1": 154, "symmetry": "B1g", "relative_intensity": null, "raman_active": true, "kinetic_energy": "O 88%"}, {"frequency_cm-1": 155, "symmetry": "B1u (∥ c)", "relative_intensity": 4, "raman_active": false, "kinetic_energy": "Cu 89%"}, {"frequency_cm-1": 160, "symmetry": "B2u (∥ b)", "relative_intensity": 0, "raman_active": false, "kinetic_energy": "Pr 77%, Cu 20%"}, {"frequency_cm-1": 164, "symmetry": "B1u (∥ c)", "relative_intensity": 3, "raman_active": false, "kinetic_energy": "Cu 62%, Pr 24%"}, {"frequency_cm-1": 168, "symmetry": "Au", "relative_intensity": null, "raman_active": false, "kinetic_energy": "O 68%, Pr 28%"}, {"frequency_cm-1": 170, "symmetry": "B3u (∥ a)", "relative_intensity": 3, "raman_active": false, "kinetic_energy": "Cu 60%, Pr 22%, O 19%"}, {"frequency_cm-1": 182, "symmetry": "Ag", "relative_intensity": null, "raman_active": true, "kinetic_energy": "O 69%, Pr 31%"}, {"frequency_cm-1": 218, "symmetry": "B2g", "relative_intensity": null, "raman_active": true, "kinetic_energy": "O 92%"}, {"frequency_cm-1": 221, "symmetry": "B1g", "relative_intensity": null, "raman_active": true, "kinetic_energy": "O 95%"}, {"frequency_cm-1": 234, "symmetry": "B1u (∥ c)", "relative_intensity": 50, "raman_active": false, "kinetic_energy": "O 90%"}, {"frequency_cm-1": 243, "symmetry": "Ag", "relative_intensity": null, "raman_active": true, "kinetic_energy": "Pr 57%, O 43%"}, {"frequency_cm-1": 247, "symmetry": "B2u (∥ b)", "relative_intensity": 100, "raman_active": false, "kinetic_energy": "O 79%"}, {"frequency_cm-1": 254, "symmetry": "Au", "relative_intensity": null, "raman_active": false, "kinetic_energy": "O 92%"}, {"frequency_cm-1": 285, "symmetry": "Ag", "relative_intensity": null, "raman_active": true, "kinetic_energy": "O 86%"}, {"frequency_cm-1": 302, "symmetry": "B3g", "relative_intensity": null, "raman_active": true, "kinetic_energy": "O 97%"}, {"frequency_cm-1": 322, "symmetry": "B2g", "relative_intensity": null, "raman_active": true, "kinetic_energy": "O 92%"}, {"frequency_cm-1": 332, "symmetry": "B2u (∥ b)", "relative_intensity": 6, "raman_active": false, "kinetic_energy": "Cu 73%, O 25%"}, {"frequency_cm-1": 333, "symmetry": "Au", "relative_intensity": null, "raman_active": false, "kinetic_energy": "Cu 95%"}, {"frequency_cm-1": 346, "symmetry": "B3u (∥ a)", "relative_intensity": 21, "raman_active": false, "kinetic_energy": "O 89%"}, {"frequency_cm-1": 358, "symmetry": "B2u (∥ b)", "relative_intensity": 1, "raman_active": false, "kinetic_energy": "O 78%, Cu 19%"}, {"frequency_cm-1": 386, "symmetry": "B1u (∥ c)", "relative_intensity": 23, "raman_active": false, "kinetic_energy": "O 86%"}, {"frequency_cm-1": 397, "symmetry": "B3g", "relative_intensity": null, "raman_active": true, "kinetic_energy": "O 99%"}, {"frequency_cm-1": 412, "symmetry": "B1u (∥ c)", "relative_intensity": 4, "raman_active": false, "kinetic_energy": "O 97%"}, {"frequency_cm-1": 446, "symmetry": "Ag", "relative_intensity": null, "raman_active": true, "kinetic_energy": "O 100%"}, {"frequency_cm-1": 494, "symmetry": "B2u (∥ b)", "relative_intensity": 14, "raman_active": false, "kinetic_energy": "O 98%"}, {"frequency_cm-1": 499, "symmetry": "B3g", "relative_intensity": null, "raman_active": true, "kinetic_energy": "O 100%"}, {"frequency_cm-1": 506, "symmetry": "B1g", "relative_intensity": null, "raman_active": true, "kinetic_energy": "O 100%", "motion": "stretches Cu–O"}, {"frequency_cm-1": 669, "symmetry": "B3g", "relative_intensity": null, "raman_active": true, "kinetic_energy": "O 100%", "motion": "stretches Cu–O"}, {"frequency_cm-1": 672, "symmetry": "B3u (∥ a)", "relative_intensity": 20, "raman_active": false, "kinetic_energy": "O 85%", "motion": "stretches Cu–O"}, {"frequency_cm-1": 687, "symmetry": "B1u (∥ c)", "relative_intensity": 21, "raman_active": false, "kinetic_energy": "O 87%", "motion": "stretches Cu–O"}]}, "ground_state": {"method": "r²SCAN", "program": "our DFT code", "energy_above_hull_meV_per_atom": 28, "magnetic_order_without_4f_moments": "antiferromagnetic"}, "notes_on_the_results": {"notes": ["The Born charges, as means over directions and each element's atoms, are 4.04 for Pr, 1.85 for Cu and −2.48 for O. A line's dipole needn't follow from the mean Born charges, since their principal values run from 1.45 to 2.23 for Cu and from −3.26 to −2.03 for O.", "The remaining notes are on the crystal's structure and ground state.", "The crystal lies 28 meV per atom above another structure of this formula, a measured one (COD 1539848) in space group I4/mmm.", "Without a U, the gap in r²SCAN of a compound with moments on an open d shell can be several times too narrow."]}, "run_times": {"this_property": ["Our DFT code, r²SCAN finite-difference Γ-point phonons with their ground state, 2 runs (14 atoms, spin-polarised): 18 min (120 k-points) and 34 min (480 k-points) on 16 vCPUs (Intel Xeon).", "Our DFT code, r²SCAN single point with Berry-phase polarisation, 14 runs (14 atoms, 7×7×7 k-mesh, spin-polarised): 24 to 96 s each on 16 vCPUs (Intel Xeon), summing to 13 min.", "Our DFT code, HSE06 single point (14 atoms, 48 k-points, spin-polarised): 3.1 min on 16 vCPUs (Intel Xeon).", "Our DFT code, HSE06 DFPT permittivity and Born charges with their ground state (14 atoms, 48 k-points, spin-polarised): 12 min on 32 vCPUs (Intel Xeon).", "Together these used 24 vCPU-hours."]}}